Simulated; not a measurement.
{"formula": "GaCrSnO6", "space_group": "P4_2nm", "property": "electric field gradients and quadrupole couplings", "method": {"name": "r²SCAN+U (U = 1 eV on Cr)", "program": "dft", "known_error": "In our tests on 74 crystals, none a known magnet or with a U, 83 quadrupole couplings lay typically 10% from the measured ones, but small ones can be far off, and in four salts with nearly degenerate d orbitals Fe's Mössbauer splittings were mostly 1.6 to 3 times too large."}, "notes": ["The gradients are for atoms at rest. Vzz is the tensor's principal value of largest size. A coupling is the size of eQVzz/h, for the isotope's tabulated quadrupole moment Q (Stone, IAEA, INDC(NDS)-0833, 2021). A site's number counts its element's sites in the structure's order.", "Spin–orbit coupling is left out, which can move the gradients at and beside Sn. In our tests it moved some heavy elements' by next to nothing, and Bi's in Bi₂Se₃ by over half.", "The gradients are those of the magnetic state, whose order, uneven filling of the orbitals or slight distortion can give a site a gradient or an asymmetry that the structure's symmetry forbids. Where it makes a site's atoms differ, the largest is given. An NQR line leaves out the hyperfine field of that order, which would split it.", "The remaining notes are on the crystal's structure and ground state.", "r²SCAN+U can choose the wrong magnetic order, or give one to a crystal that really has none."], "caution": "Some of these results are doubtful; see the notes after them.", "values": {"sites": {"Ga": {"Vzz_1e21_V_per_m2": 2.57, "asymmetry": 0.41, "Vzz_axis": "at right angles to c", "isotope": "69Ga", "quadrupole_coupling_size_MHz": 10.6, "highest_NQR_line_MHz": 5.46}, "Cr": {"Vzz_1e21_V_per_m2": 7.43, "asymmetry": 0.17, "isotope": "53Cr", "quadrupole_coupling_size_MHz": 26.9, "highest_NQR_line_MHz": 13.5}, "Sn": {"Vzz_1e21_V_per_m2": 6.18, "asymmetry": 0.33}, "O1": {"Vzz_1e21_V_per_m2": -5.55, "asymmetry": 0.69, "isotope": "17O", "quadrupole_coupling_size_MHz": 3.44, "highest_NQR_line_MHz": 0.957}, "O2": {"Vzz_1e21_V_per_m2": -6.14, "asymmetry": 0.27, "isotope": "17O", "quadrupole_coupling_size_MHz": 3.8, "highest_NQR_line_MHz": 1.13}, "O3": {"Vzz_1e21_V_per_m2": -6.13, "asymmetry": 0.75, "isotope": "17O", "quadrupole_coupling_size_MHz": 3.8, "highest_NQR_line_MHz": 1.05}}}, "structure": {"cell": {"a": 4.545, "c": 9.075}, "sites": [["Ga", "2a", 0, 0, 0], ["Cr", "2a", 0, 0, 0.3328], ["Sn", "2a", 0, 0, 0.6663], ["O", "4c", 0.1851, 0.1851, 0.1726], ["O", "4c", 0.1962, 0.1962, 0.4874], ["O", "4c", 0.2119, 0.2119, 0.8376]], "relaxed_in": "r²SCAN+U (U = 1 eV on Cr)", "starting_structure": "a calculated one from the Alexandria database"}, "ground_state": {"method": "r²SCAN+U", "program": "dft", "energy_above_hull_meV_per_atom": 123, "magnetic_order": "ferromagnetic", "kind_of_order_is_decided_in_this_method": false}, "notes_on_the_results": {"notes": ["By Löwdin's projections, Ga's p orbital along the axis of Vzz holds 0.41 electrons, and the two across it 0.44 each on average. These counts move charge from anions to cations, so they compare only between sites with like neighbours, and to about 0.03 electron. In our tests an imbalance of under 0.2 electron followed the gradient poorly.", "At Cr, Sn, O1, O2 and O3, a coarser mesh of k-points may change the gradient by up to a quarter, or by 0.04 × 10²¹ V/m² where it is small.", "The remaining notes are on the crystal's structure and ground state.", "The magnetic order is undecided, since the lowest states are too close to rank with confidence.", "The electrons with a U may settle in several states, and this is the lowest that a search found in this cell.", "The crystal comes out as a metal with its U, which suits insulators: a U favours moments, and an order of charges or orbitals that would open a gap can be missed."]}, "run_times": {"this_property": ["r²SCAN+U single point with electric field gradients, 2 runs (18 atoms, spin-polarised): 55 s (486 k-points) and 65 s (980 k-points) on 16 vCPUs (AMD EPYC).", "r²SCAN+U single point (18 atoms, 512 k-points, spin-polarised): 51 s on 16 vCPUs (AMD EPYC).", "Together these used 46 vCPU-minutes."]}}